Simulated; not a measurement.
{"formula": "Cu2RhO2(SeO4)", "space_group": "C2/c", "property": "magnetic moments under pressure", "method": {"name": "r²SCAN, from cells of slightly less and more volume with the shape and atoms relaxed, at 0 K", "program": "dft", "known_error": "In our tests of r²SCAN on three strongly magnetic metals, the net moment's fall with pressure was within 12% of the measured one in two of them, but three times too small in YFe₂, and in 29 crystals whose d ln m/d ln V was 1 or more, another meta-GGA found no magnetic order in half, and typically differed by a factor of two in the rest."}, "notes": ["The remaining notes are on the crystal's structure and ground state.", "r²SCAN binds monovalent Cu in oxides too weakly against divalent Cu and the metal, by about 0.1 eV for each Cu atom in our test against measurement. So it makes Cu₂O unstable against CuO and Cu, though the real one is stable.", "Without a U, r²SCAN can turn an insulating oxide or halide with moments into a metal.", "r²SCAN can give a metal moments that are too large, or that the real one lacks, and can choose the wrong order."], "caution": "The crystal's structure or ground state is in some doubt; see the notes after the results.", "values": {"log_moment_slope_with_log_volume": 0.38, "hydrostatic_bulk_modulus_GPa": 136}, "structure": {"cell": {"a": 9.63, "b": 8.905, "c": 5.203, "beta": 96.73}, "sites": [["Cu", "8f", 0.1961, 0.102, 0.2989], ["Rh", "4e", 0, 0.4121, 0.25], ["Se", "4e", 0, 0.7829, 0.25], ["O", "8f", 0.1019, 0.2519, 0.0868], ["O", "8f", 0.1075, 0.422, 0.5996], ["O", "8f", 0.1227, 0.0979, 0.651]], "relaxed_in": "r²SCAN", "starting_structure": "a calculated one from the Alexandria database"}, "ground_state": {"method": "r²SCAN", "program": "dft", "energy_above_hull_meV_per_atom": 135, "magnetic_order": "ferromagnetic", "kind_of_order_is_decided_in_this_method": false}, "notes_on_the_results": {"notes": ["With 2% less and more volume (steps of 0.02 in ln V), and the shape and atoms relaxed, in the same magnetic order, the pressure changes by +2.83 and −2.61 GPa, which is a bulk modulus of 136 GPa. Each 1% of volume changes a by 0.50%, b by 0.33% and c by 0.22%, and the angles too.", "The integral of the spin density's size, which is 0.11 μB per atom, changes by −0.66% when squeezed and by +0.88% when stretched, so d ln m/d ln V is 0.38. The net moment changes by −0.001 and +0.001 μB per formula unit.", "The remaining notes are on the crystal's structure and ground state.", "The magnetic order is undecided, since the lowest states are too close to rank with confidence."]}, "run_times": {"this_property": ["r²SCAN relaxation in a fixed cell, 7 runs (20 atoms, 448 k-points, spin-polarised): from 89 s (5 steps) to 5.7 min (6 steps) on 16 vCPUs, summing to 18 min."]}}